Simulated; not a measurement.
{"formula": "Li3Ni4Ge4", "space_group": "I-43m", "property": "relaxed structure and formation energy", "method": {"name": "r²SCAN", "program": "dft", "known_error": "On alloys and other crystals with few anions or none in our tests, it missed measured formation enthalpies by 0.05 eV per atom and volumes by 1.5% on average. Its competing phases and elements may have used any of our builds. Put on one zero, their energies agreed within 0.13 meV per atom in nine of ten, but about one magnetic run in fifty ended in another state."}, "notes": ["A learned potential took the relaxation's first steps, and DFT finished it. No distortion of lower symmetry was looked for, except any that an order of spins or orbitals brings, so the crystal may be unstable against one.", "The hull is built from a list of measured and predicted phases of these elements, in the same method. Most of those were relaxed by a learned potential and then loosely by DFT, which in a few left the potential's cell as it was.", "In our tests the cohesive energies of 22 transition metals missed by 0.4 eV per atom on average, and a compound carries its elements' errors in proportion.", "The states at the Fermi level are averaged over about 0.1 eV.", "The formation energy is relative to bcc Li, ferromagnetic fcc Ni and diamond Ge.", "Our list of phases has no other structure of this formula, so none was compared."], "values": {"formation_energy_eV_per_atom": -0.32, "energy_above_hull_meV_per_atom": 33, "cohesive_energy_eV_per_atom": 3.85, "band_gap_eV": 0.0, "states_at_fermi_level_per_eV_per_atom": 0.36, "unenhanced_sommerfeld_coefficient_mJ_per_K2_per_mol_of_atoms": 0.85, "density_g_per_cm3": 5.22, "volume_Å3_per_atom": 15.81, "magnetic_order": "none", "dimensions_of_bonding": 3, "is_polar": false, "nearest_neighbours_Å": {"Ni–Ge": 2.2, "Li–Ge": 2.89}, "neighbours": {"Li": "8 Ge (4 at 2.89 and 4 at 3.35 Å) and 4 Ni at 2.91 Å", "Ni": "4 Ge (1 at 2.20 and 3 at 2.34 Å), 3 Ni at 2.54 Å and 3 Li at 2.91 Å", "Ge": "4 Ni (1 at 2.20 and 3 at 2.34 Å) and 6 Li (3 at 2.89 and 3 at 3.35 Å)"}, "shortest_distances_of_other_pairs_Å": {"Li–Li": 3.52, "Ge–Ge": 3.7}, "lowest_mixture_of_other_formulas": [{"formula": "LiNiGe", "space_group": "Pnma", "share_of_atoms": 0.818, "formation_energy_eV_per_atom": -0.373, "structure_is_from": "our own calculations"}, {"formula": "NiGe", "space_group": "Pnma", "share_of_atoms": 0.182, "formation_energy_eV_per_atom": -0.263, "structure_is_from": "the Materials Project"}], "energy_above_that_mixture_meV_per_atom": 33}, "structure": {"cell": {"a": 7.032}, "sites": [["Li", "6b", 0, 0.5, 0.5], ["Ni", "8c", 0.1275, 0.1275, 0.1275], ["Ge", "8c", 0.3081, 0.3081, 0.3081]], "relaxed_in": "r²SCAN", "before_relaxation": {"source": "a calculated one from the Alexandria database", "space_group": "I-43m", "cell": {"a": 7.104}, "sites": [["Li", "6b", 0, 0.5, 0.5], ["Ni", "8c", 0.1278, 0.1278, 0.1278], ["Ge", "8c", 0.308, 0.308, 0.308]]}}, "notes_on_the_results": {"notes": ["The relaxed crystal is itself among the listed phases, one from Alexandria.", "No lower state came from starting with parallel or opposed spins."]}, "run_times": {"relaxation_and_ground_state": ["The learned potential PET-OMat, first guess at the structure, which DFT may not use (11 atoms): 12 s on 4 vCPUs (AMD EPYC).", "r²SCAN single point, 8 runs: from 9 s (11 atoms, 6×6×6 k-mesh, light settings) to 43 s (11 atoms, 6×6×6 k-mesh, spin-polarised, light settings) on 4 vCPUs (Intel Xeon), summing to 2.9 min.", "r²SCAN single point, 3 runs (22 atoms, 108 k-points, spin-polarised, light settings): 16 to 43 s each on 16 vCPUs (Intel Xeon), summing to 93 s.", "r²SCAN relaxation (11 atoms, 6×6×6 k-mesh, 5 steps): 26 s on 4 vCPUs (Intel Xeon).", "r²SCAN single point with band energies (11 atoms, 7×7×7 k-mesh, bands at 68 k-points): 38 s on 4 vCPUs (Intel Xeon).", "Together these used 41 vCPU-minutes."]}}